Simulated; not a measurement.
{"formula": "CaEuCu2Sb2", "space_group": "P-3m1", "property": "Mössbauer parameters", "of": {"nucleus": "151Eu"}, "method": {"name": "r²SCAN", "program": "dft", "known_error": "In our tests its isomer shifts missed 26 measured ones by 1.3 mm/s on average, of a range of 14."}, "notes": ["The parameters are for atoms at rest. Velocities are for the γ ray of 21.54 keV. The coupling is eQVzz, for the ground level's tabulated quadrupole moment Q of +903 mb (Stone, IAEA, INDC(NDS)-0833, 2021).", "The isomer shift is against EuF₃, from the density at the nucleus by a straight line that is fitted to the measured shifts of 26 sites. It spreads the shifts of Eu(II) about half as widely again as they are measured. For Eu(III) it has held only in oxides and a fluoride. Beside Cl and Br, r²SCAN left that ion partly divalent, and its shift 4 mm/s too low. We haven't compared this nucleus's calculated couplings with measured ones.", "Spin–orbit coupling is left out, which can move the gradients at and beside Eu and Sb. In our tests it moved some heavy elements' by next to nothing, and Bi's in Bi₂Se₃ by over half.", "The gradients are those of the magnetic state, whose order, uneven filling of the orbitals or slight distortion can give a site a gradient or an asymmetry that the structure's symmetry forbids.", "In a metal, Eu that is really trivalent or of intermediate valence can come out too nearly divalent, with a shift that is several mm/s too low.", "The remaining notes are on the crystal's structure and ground state.", "r²SCAN puts Eu's filled 4f levels too high, which narrows the gap of a compound of divalent Eu or closes it, and its volume can be 5% too small.", "r²SCAN can choose the wrong magnetic order in a metal."], "caution": "The crystal's structure or ground state is in some doubt; see the notes after the results.", "values": {"sites": {"Eu": {"isomer_shift_mm_per_s": -11.0, "quadrupole_coupling_mm_per_s": -1.14, "Vzz_1e21_V_per_m2": -0.91, "asymmetry": 0, "Vzz_axis": "along c"}}}, "structure": {"cell": {"a": 4.449, "c": 8.402}, "sites": [["Ca", "1a", 0, 0, 0], ["Eu", "1b", 0, 0, 0.5], ["Cu", "2d", "1/3", "2/3", 0.2446], ["Sb", "2d", "1/3", "2/3", 0.7551]], "relaxed_in": "r²SCAN", "starting_structure": "a calculated one from the Open Quantum Materials Database"}, "ground_state": {"method": "r²SCAN", "program": "dft", "energy_above_hull_meV_per_atom": 0, "magnetic_order": "ferromagnetic", "kind_of_order_is_decided_in_this_method": false}, "notes_on_the_results": {"notes": ["No hyperfine field is given, since in our tests at Eu and Gd its contact part was 3 to 8 times the whole measured field.", "The remaining notes are on the crystal's structure and ground state.", "The magnetic order is undecided, since the lowest states are too close to rank with confidence.", "Spin–orbit coupling takes the ground state's density of states at the Fermi level from 0.14 to 0.31 per eV per atom."]}, "run_times": {"this_property": ["r²SCAN single point with electric field gradients, 2 runs (6 atoms, spin-polarised): 48 s (1,568 k-points) and 72 s (3,240 k-points) on 16 vCPUs (Intel Xeon)."]}}